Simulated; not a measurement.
{"formula": "C13H17NO2S", "space_group": "P-1", "property": "spin–orbit splittings at the band edges", "method": {"name": "r²SCAN with spin–orbit coupling", "program": "dft", "known_error": "In our tests on 11 semiconductors with no atom heavier than tellurium, r²SCAN's split-off energies were typically 5% under the measured ones (in Carrier and Wei, arXiv:cond-mat/0403409), while its gaps are usually too narrow, and its spin splittings have had only one test against measurement (Sakano et al., arXiv:1205.3005)."}, "notes": ["The bands, and so the gap, were made self-consistent with spin–orbit coupling, with no atom moved.", "The crystal has an inversion, which with time reversal keeps every level twofold, so no band's spins are split.", "Coordinates of k are in the reciprocal axes of the conventional cell.", "The remaining notes are on the crystal's structure and ground state.", "In a crystal of molecules, the gap in r²SCAN+rVV10 was typically 35 to 45% narrower than by G₀W₀ in our tests."], "values": {"r²SCAN_gap_without_the_coupling_eV": 3.31, "r²SCAN_gap_with_the_coupling_eV": 3.31, "valence_top_at": "zone-boundary point k = (0, 0.5, −0.5)", "conduction_bottom_at": "near k = (0.08, −0.46, 0.21)", "valence_spin_splitting_meV": 0, "valence_spin_splitting_coefficient_α_eV_Å": 0, "conduction_spin_splitting_meV": 0, "conduction_spin_splitting_coefficient_α_eV_Å": 0}, "structure": {"cell": {"a": 7.101, "b": 8.842, "c": 10.703, "alpha": 100.85, "beta": 100.81, "gamma": 107.01}, "sites": [["C", "2i", 0.2006, 0.4291, 0.2177], ["C", "2i", 0.2028, 0.5776, 0.2898], ["C", "2i", 0.2224, 0.2493, 0.0128], ["C", "2i", 0.2289, 0.4109, 0.0907], ["C", "2i", 0.2313, 0.7126, 0.2361], ["C", "2i", 0.2398, 0.8745, 0.3125], ["C", "2i", 0.2592, 0.5468, 0.038], ["C", "2i", 0.259, 0.695, 0.1091], ["C", "2i", 0.2563, 0.0136, 0.5242], ["C", "2i", 0.258, 0.8655, 0.6869], ["C", "2i", 0.2579, 0.8969, 0.8298], ["C", "2i", 0.2765, 0.3227, 0.6501], ["C", "2i", 0.2832, 0.491, 0.6348], ["H", "2i", 0.0671, 0.1774, 0.953], ["H", "2i", 0.1197, 0.769, 0.6242], ["H", "2i", 0.1414, 0.2625, 0.68], ["H", "2i", 0.1447, 0.4846, 0.5659], ["H", "2i", 0.1269, 0.9313, 0.8454], ["H", "2i", 0.1803, 0.3255, 0.2607], ["H", "2i", 0.1869, 0.5928, 0.3895], ["H", "2i", 0.2687, 0.1768, 0.077], ["H", "2i", 0.2478, 0.7848, 0.8608], ["H", "2i", 0.2821, 0.8004, 0.0685], ["H", "2i", 0.2821, 0.5346, 0.9396], ["H", "2i", 0.2946, 0.5693, 0.7297], ["H", "2i", 0.3193, 0.2644, 0.9448], ["H", "2i", 0.3907, 0.8362, 0.6683], ["H", "2i", 0.4143, 0.5501, 0.6003], ["H", "2i", 0.3976, 0.9935, 0.8906], ["H", "2i", 0.4114, 0.3289, 0.7215], ["O", "2i", 0.2447, 0.9891, 0.2614], ["O", "2i", 0.2645, 0.0165, 0.6492], ["N", "2i", 0.2434, 0.8807, 0.4424], ["S", "2i", 0.2667, 0.2007, 0.49]], "relaxed_in": "r²SCAN+rVV10", "starting_structure": "a measured one from the Crystallography Open Database"}, "ground_state": {"method": "r²SCAN+rVV10", "program": "dft", "energy_above_hull_meV_per_atom": 155, "magnetic_order": "none"}, "notes_on_the_results": {"notes": ["Without the coupling, neither edge is a threefold level that lies clear of the other bands, so no split-off energy is given."]}, "run_times": {"this_property": ["r²SCAN single point, 2 runs (68 atoms): 8 s (18 k-points) and 14 s (72 k-points) on 16 vCPUs (AMD EPYC).", "r²SCAN single point with band energies, 2 runs (68 atoms, 18 k-points): 8 s (bands at 15 k-points) and 25 s (bands at 77 k-points) on 16 vCPUs (AMD EPYC).", "r²SCAN+SOC single point with band energies (68 atoms, 18 k-points, with a search for the band edges over many further k-points): 26 s on 16 vCPUs (AMD EPYC).", "Together these used 22 vCPU-minutes."]}}